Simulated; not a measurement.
{"formula": "Sr4CaGe3", "space_group": "I4/mcm", "property": "Bader charges", "method": {"name": "r²SCAN, with Bader's analysis of the density", "program": "our DFT code", "known_error": "In our tests on over 100 crystals, our DFT code's and VASP's mean charges of an element differed by 0.01 e in the median, and by about 0.3 e at most, in perchlorates, where our DFT code's match a calculation with all the electrons."}, "notes": ["Sites are numbered by element in the order of the structure's list, and are given only where an element's atoms differ by 0.05 e or more.", "A Bader charge is not an oxidation state: in a salt it's usually smaller, and in an alloy it also counts how the atoms share the space.", "Our own script averages the atoms' charges, and gives any maximum of the density on a bond between two like atoms of a non-metal or metalloid to those atoms.", "Electrons between the atoms, as in an electride, count as an atom's unless the density has a maximum there."], "caution": "The crystal's structure or ground state is in some doubt; see the notes after the results.", "values": {"mean_charges_e": {"Sr": 1.27, "Ca": 1.3, "Ge": -2.13}, "charges_of_unlike_sites_e": {"Ge1": -2.53, "Ge2": -1.93}, "mean_basin_volumes_Å3": {"Sr": 23.6, "Ca": 16.8, "Ge": 47.9}}, "structure": {"cell": {"a": 7.997, "c": 15.946}, "sites": [["Sr", "16l", 0.1804, 0.6804, 0.1383], ["Ca", "4c", 0, 0, 0], ["Ge", "4a", 0, 0, 0.25], ["Ge", "8h", 0.3841, 0.8841, 0]], "relaxed_in": "r²SCAN", "starting_structure": "a calculated one, made by putting other elements into a structure from the Materials Project or the Crystallography Open Database and relaxing it with the learned potential PET-OMat"}, "ground_state": {"method": "r²SCAN", "program": "our DFT code", "energy_above_hull_meV_per_atom": 12, "magnetic_order": "none"}, "notes_on_the_results": {"notes": ["The remaining notes are on the crystal's structure and ground state.", "The ground state's bands, in r²SCAN, touch or overlap only slightly, and that functional can close a real gap."]}, "run_times": {"this_property": ["Our DFT code, r²SCAN single point with Bader charges (16 atoms, 200 k-points): 15 s on 16 vCPUs (AMD EPYC)."]}}